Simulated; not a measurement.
{"formula": "Rb4AuICl2", "space_group": "P2/m", "property": "spin–orbit splittings at the band edges", "method": {"name": "r²SCAN with spin–orbit coupling", "program": "dft", "known_error": "In our tests on 11 semiconductors with no atom heavier than tellurium, r²SCAN's split-off energies were typically 5% under the measured ones (in Carrier and Wei, arXiv:cond-mat/0403409), while its gaps are usually too narrow, and its spin splittings have had only one test against measurement (Sakano et al., arXiv:1205.3005)."}, "notes": ["The bands, and so the gap, were made self-consistent with spin–orbit coupling, with no atom moved.", "The crystal has an inversion, which with time reversal keeps every level twofold, so no band's spins are split.", "Coordinates of k are in the reciprocal axes of the conventional cell.", "The remaining notes are on the crystal's structure and ground state.", "In our tests on compounds of Rh, Ir, Pd, Pt or Au with oxygen or a halogen, the gap in r²SCAN+rVV10 was typically 30 to 50% narrower than HSE06's, which may itself be too wide."], "values": {"r²SCAN_gap_without_the_coupling_eV": 3.61, "r²SCAN_gap_with_the_coupling_eV": 3.51, "valence_top_at": "zone-boundary point k = (0, 0.5, 0.5)", "conduction_bottom_at": "zone-boundary point k = (0, 0.5, 0)", "valence_spin_splitting_meV": 0, "valence_spin_splitting_coefficient_α_eV_Å": 0, "conduction_spin_splitting_meV": 0, "conduction_spin_splitting_coefficient_α_eV_Å": 0}, "structure": {"cell": {"a": 8.305, "b": 4.797, "c": 8.421, "beta": 109.22}, "sites": [["Rb", "2m", 0.2348, 0, 0.7245], ["Rb", "2n", 0.2501, 0.5, 0.27], ["Au", "1a", 0, 0, 0], ["I", "1e", 0.5, 0.5, 0], ["Cl", "1f", 0, 0.5, 0.5], ["Cl", "1g", 0.5, 0, 0.5]], "relaxed_in": "r²SCAN+rVV10", "starting_structure": "a calculated one from the Alexandria database"}, "ground_state": {"method": "r²SCAN+rVV10", "program": "dft", "energy_above_hull_meV_per_atom": 45, "magnetic_order": "none"}, "notes_on_the_results": {"notes": ["Without the coupling, neither edge is a threefold level that lies clear of the other bands, so no split-off energy is given."]}, "run_times": {"this_property": ["r²SCAN single point, 2 runs (8 atoms): 8 s (32 k-points) and 25 s (120 k-points) on 4 vCPUs (Intel Xeon).", "r²SCAN single point with band energies (8 atoms, 32 k-points, bands at 89 k-points): 9 s on 16 vCPUs (Intel Xeon).", "r²SCAN single point with band energies, 2 runs (8 atoms, 32 k-points): 12 s (bands at 20 k-points) and 26 s (bands at 51 k-points) on 4 vCPUs (Intel Xeon).", "r²SCAN+SOC single point with band energies (8 atoms, 32 k-points, with a search for the band edges over many further k-points): 11 s on 16 vCPUs (Intel Xeon).", "Together these used 10 vCPU-minutes."]}}